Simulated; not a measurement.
{"formula": "MoRuZn", "space_group": "I4mm", "property": "electric field gradients and quadrupole couplings", "method": {"name": "r²SCAN", "program": "dft", "known_error": "In our tests on 74 crystals, 83 quadrupole couplings of various elements lay typically 10% from the measured ones, and within 25% four times in five, though small ones can be far off."}, "notes": ["The gradients are for atoms at rest. Vzz is the tensor's principal value of largest size. A coupling is the size of eQVzz/h, for the isotope's tabulated quadrupole moment Q (Stone, IAEA, INDC(NDS)-0833, 2021)."], "caution": "Some of these results are doubtful; see the notes after them.", "values": {"sites": {"Mo": {"Vzz_1e21_V_per_m2": 2.76, "asymmetry": 0.0, "isotope": "95Mo", "quadrupole_coupling_size_MHz": 1.47, "highest_NQR_line_MHz": 0.441}, "Ru": {"Vzz_1e21_V_per_m2": -5.03, "asymmetry": 0.0, "isotope": "101Ru", "quadrupole_coupling_size_MHz": 56.0, "highest_NQR_line_MHz": 16.8}, "Zn": {"Vzz_1e21_V_per_m2": -0.82, "asymmetry": 0.0, "Vzz_axis": "along c (towards a neighbouring Mo)", "isotope": "67Zn", "quadrupole_coupling_size_MHz": 2.43, "highest_NQR_line_MHz": 0.73}}}, "structure": {"cell": {"a": 3.049, "c": 9.197}, "sites": [["Mo", "2a", 0, 0, 0], ["Ru", "2a", 0, 0, 0.3467], ["Zn", "2a", 0, 0, 0.6795]], "relaxed_in": "r²SCAN", "starting_structure": "a calculated one from the Alexandria database"}, "ground_state": {"method": "r²SCAN", "program": "dft", "energy_above_hull_meV_per_atom": 81, "magnetic_order": "none"}, "notes_on_the_results": {"notes": ["At Mo and Ru, a coarser mesh of k-points may change the gradient by up to a quarter, or by 0.04 × 10²¹ V/m² where it is small."]}, "run_times": {"this_property": ["r²SCAN single point with electric field gradients (3 atoms, 24,696 k-points): 27 s on 16 vCPUs (Intel Xeon).", "r²SCAN single point with electric field gradients (3 atoms, 9,600 k-points): 38 s on 4 vCPUs (Intel Xeon).", "Together these used 9.7 vCPU-minutes."]}}